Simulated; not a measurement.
{"formula": "Cs2AgBiCl6", "space_group": "Fm-3m", "property": "orbital make-up of the electronic states", "method": {"name": "r²SCAN+rVV10, with Löwdin's projections of the states", "program": "our DFT code", "known_error": "In our tests on 61 crystals, our DFT code and VASP agreed within 0.05 eV on a centre and 1 point on a share nine times in ten, but another choice of orbitals often changes a share by 10 to 60% of itself, and typically moves a centre by 0.1 eV, or by 0.3 for an early metal's d and 0.7 for a metal's p."}, "notes": ["Our DFT code projects the states on free atoms' orbitals, made orthogonal by Löwdin's method, and our own script averages over energy, so counts and shares are approximate.", "A shell's centre is the mean energy of the middle 80% of its filled states, over all its element's atoms, and its marks are the means around their 10% and 90% points. Its count includes its share of the bonds, so a formally empty shell has one too.", "Energies are from the valence-band top, and states are counted down to −12 eV, or −17 for Cs 5p, Bi 6s, Bi 6p and Cl 3p. A shell may have gaps between its marks, so its centre is a mean and needn't be a level. Weight in a distant band can pull a mark far out, and the centre too.", "The shares of the highest filled and the lowest empty state are means over any states that are degenerate with them. Those within 0.3 eV can differ, since a flatter band nearby can outweigh that state.", "The rest of the states lies in shells that aren't named, such as most elements' outer s, or in no orbital, as between the atoms. At the lowest empty state it is so large that the named shells are a poor description. Most metals' empty p shells aren't projected on, so their neighbours' counts and shares take in part of that weight.", "The empty d shell of Cs isn't projected on, so the other atoms' shares take in part of that weight.", "These states are calculated without spin–orbit coupling, which would split Bi 6p and Cs 5p.", "The remaining notes are on the crystal's structure and ground state.", "r²SCAN+rVV10 puts Cu's and Ag's filled d levels too high, so such a compound's gap is typically 1 to 2 eV too narrow, and can close.", "With spin–orbit coupling a gap in r²SCAN+rVV10 is usually too narrow, so it needn't be nearer the real one than the gap without."], "structure": {"cell": {"a": 10.719}, "sites": [["Cs", "8c", 0.25, 0.25, 0.25], ["Ag", "4a", 0, 0, 0], ["Bi", "4b", 0.5, 0.5, 0.5], ["Cl", "24e", 0.2486, 0, 0]], "relaxed_in": "r²SCAN+rVV10", "starting_structure": "a measured one from the Crystallography Open Database"}, "values": {"filled_shells": {"Cs 5p": {"electrons_per_atom": 6.0, "centre_eV": -7.73, "lower_mark_eV": -7.8, "upper_mark_eV": -7.7}, "Ag 4d": {"electrons_per_atom": 9.9, "centre_eV": -2.47, "lower_mark_eV": -4.1, "upper_mark_eV": -1.0}, "Bi 6s": {"electrons_per_atom": 2.0, "centre_eV": -9.95, "lower_mark_eV": -14.2, "upper_mark_eV": -2.1}, "Bi 6p": {"electrons_per_atom": 1.9, "centre_eV": null, "lower_mark_eV": null, "upper_mark_eV": -2.0}, "Cl 3p": {"electrons_per_atom": 5.6, "centre_eV": -2.92, "lower_mark_eV": -4.7, "upper_mark_eV": -1.8}}, "shares_within_0.3_eV_of_the_valence_band_top_percent": {"Cl 3p": 55, "Ag 4d": 33, "Bi 6s": 9, "Bi 6p": 1, "the rest": 2}, "shares_within_0.3_eV_of_the_conduction_band_bottom_percent": {"Bi 6p": 53, "Cl 3p": 9, "the rest": 37}, "shares_of_the_highest_filled_state_percent": {"Cl 3p": 57, "Ag 4d": 33, "Bi 6s": 9, "the rest": 1}, "shares_of_the_lowest_empty_state_percent": {"Bi 6p": 53, "Cl 3p": 6, "the rest": 41}}, "ground_state": {"method": "r²SCAN+rVV10", "program": "our DFT code", "energy_above_hull_meV_per_atom": 0, "magnetic_order": "none"}, "notes_on_the_results": {"notes": ["Part of Bi 6p lies far down, among the s bands, which pull its lower mark down to −15.3 eV, and can pull its centre too, which comes out at −6.02 eV, so neither is given as a value.", "The highest energy at which Cs 5p holds most of the states is −7.66 eV, and the next band begins 2.20 eV above that."]}, "run_times": {"this_property": ["Our DFT code, r²SCAN+rVV10 single point with density of states (10 atoms, 4×4×4 k-mesh, 9×9×9 k-mesh for the density of states): 10 s on 16 vCPUs (AMD EPYC)."]}}